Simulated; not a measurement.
{"property": "core-level binding energies and their shifts (XPS)", "surface": "hydroxylated wurtzite ZnO(0001), with 5.6 bridging OH per nm²", "species": "What this step leaves on the surface.", "step": "Surface group's replacement, on hydroxylated wurtzite ZnO(0001), with 5.6 bridging OH per nm²: MeOH replaces a surface OH with OMe, releasing H₂O", "equation": "OH* + MeOH → OMe* + H₂O", "notation": "A star marks what is bound to the surface.", "molecules": ["MeOH, methanol", "H₂O, water"], "structure_from": "r²SCAN+rVV10 in our DFT code relaxed it, after a search with a learned potential. In that functional the step's energy is -0.08 eV, where a negative one is downhill. That doesn't show that the step occurs, and the product may have lower forms.", "series": ["Core levels after a step on several surfaces: MeOH replaces a surface OH with OMe, releasing H₂O, changing the surface", "Core levels after a step on hydroxylated wurtzite ZnO(0001), with 5.6 bridging OH per nm²: HY replaces a surface OH with Y, releasing H₂O, changing the molecule HY"], "slab": "The slab was cut from the bulk crystal, with 4 bilayers, of which the lowest 2 are held. It has one OH for every two top Zn, at places that were sought with the learned potential PET-MAD and ranked in r²SCAN+rVV10. Its back has H on half of the O, which fills its bands. Here its cell has 54 O, 48 Zn, 14 H and C in all, on 1.08 nm², which makes 0.92 of the added species per nm². The slab is undoped, so the field of the crystal's spontaneous polarisation isn't screened by carriers.", "definition": "A binding energy is the energy that takes one electron out of that atom's core shell, with the other electrons relaxed and the nuclei held, as in the main line of an X-ray photoelectron spectrum (XPS). It counts from the clean face's vacuum level, with the substrate's own lines held where they are on the clean face, as spectra are aligned in practice. A measured spectrum counts from the sample's Fermi level, and so lies several eV lower, so it's the distances between the lines here, the substrate's included, that compare with one. A shift is this line less the other, so that a positive one is a higher binding energy. Its initial-state part is the change in the depth of the shell's Kohn–Sham level without a hole, and its final-state part is the rest, which is negative where the hole is better screened. Satellites, multiplets and vibrations are left out.", "method": "Plane-wave PAW DFT in VASP 6.6.1, in r²SCAN, HSE06 and PBEsol, all on that one structure, with a cutoff of 450 eV, real-space projectors, Gaussian smearing of 0.05 eV, the Γ point, and the Coulomb kernel cut off across the vacuum. The PAW files are O, Zn, H and C. Each energy is the difference of two self-consistent total energies, with and without the hole (ΔSCF). The hole is spherical and has no spin, and the rest of the core is frozen. The runs have no spin. The electron leaves the slab. Our own classical correction turns the thin slab, with a hole in every cell, into a thick solid with one hole. It treats the hole as a charge in a layered dielectric (after Komsa and Pasquarello, Phys. Rev. Lett. 110, 095505, 2013), whose permittivity is the slab's own answer to a field in r²SCAN. With a hole the bands' fillings are held, with few or no empty bands, so VASP's warnings of too few bands and of their order are expected. The energy is minimised until a step gains under 3 meV, or for at most 16 steps (twice, if those still gain over 30), in PBEsol from the ground state's orbitals, and then in each other functional from the last one's. That aims at the state which grows out of the ground state, though where the hole pulls an empty level down, electrons can drift into it. Charges are Bader's, from critic2, and count the hole's own. They're only a rough guide to a shift, since a hole makes its atom's basin swell, and the border between two atoms of one element moves easily. So a species' gain of Bader electrons overstates what the hole draws from the slab, most of all where its atom is bonded to the surface. A bond here is a distance within about 0.4 Å of the sum of two covalent radii.", "scale": "The calculation gives only differences, so each functional is made to match one measured line of each element, which no shift depends on: O 1s at 539.9 eV in H2O gas (as given by Ozaki et al., 2016); C 1s at 290.84 eV in CH4 gas (as given by Wang and Chong, 2025); Zn 2p3/2 at 1021.8 eV from the Fermi level in zinc (as given by the X-Ray Data Booklet), with HSE06 made to match r²SCAN on ZnMe2 gas instead. ", "known_errors": "Our lab check was on OH, water and small molecules on oxides, half of them on TiO₂. r²SCAN missed 14 measured shifts between two lines of one element in one sample by 0.30 eV on average, or 11% of their mean size (HSE06 by 0.31 eV and PBEsol by 0.29 eV), and by 1.1 at most, and had the right sign in 14 of the 14 of 0.2 eV or more. It missed 4 distances between lines of unlike elements by 0.34 eV on average, or 0.16% (HSE06 by 0.26 eV and PBEsol by 0.53 eV), and by 0.5 at most. That met our own marks. The scale of Zn is set in a metallic crystal, and carries over to other materials less well. On such scales r²SCAN's binding energies of gases were off from measurements by -0.1 to +0.1 eV for Sn, -1.2 to -0.3 eV for Ti, -1.1 to -0.3 eV for Cr, +0.3 to +0.4 eV for Fe and +0.2 to +0.9 eV for Co (at most 0.3%), and no other element was tested. A distance between such a line and another element's has that error too, and shifts between like compounds should be surer. On the molecules by which we chose the PAW files, r²SCAN's shifts differed on average from those of all-electron PySCF, whose whole core relaxes, by 0.03 eV for O (2%; 8 molecules; 0.05 eV in the final-state part alone), 0.05 eV for C (1%; 10 molecules; 0.03 eV in the final-state part alone) and 0.14 eV for Zn (6%; 3 molecules; 0.29 eV in the final-state part alone). In tests on a few insulators and semiconductors, a line moved by 0.03 eV on average and 0.16 at most with the holes twice as far apart, at the same coverage (21 holes, in PBEsol); by 0.03 eV on average and 0.10 at most with a thicker slab (9 holes, in PBEsol); by 0.01 eV on average and 0.08 at most with a finer k-mesh (15 holes, in PBEsol); by 0.03 eV on average and 0.13 at most with a cutoff of 600 eV and exact projectors (9 holes, in r²SCAN). Between our thin slabs of one compound, the distance of the substrate's own lines from each other varies by up to about 0.4 eV (0.7 in SrTiO₃). No shift of a surface species from a free molecule was checked against measurements, and such a one also has the error of the face's vacuum level. The lines are for this coverage, and include the field of the species in the other cells. In three PBEsol tests outside metals, a quarter of the coverage moved a line by 0.14 to 0.37 eV, or 14 to 27% of the species' change to the vacuum level. A line also depends on its structure: bonds 0.02 Å shorter moved one molecule's Hf 4f by 0.22 eV.", "substrate": {"about": "Its own lines are of a hole on one atom near the clean slab's middle, which is only 5 Å under its outermost atoms, moved by their initial-state shifts to the mean of that element's atoms there.", "doubt": "This polar slab has a field of its own, which tilted the inner levels by about 0.14 eV a bilayer in a PBEsol test of one ending. That lowers the top's lines against the substrate's own by roughly 0.2 eV, which isn't taken out, and can be most of a shift.", "binding_energy_eV": {"Zn 2p3/2": {"r²SCAN": 1024.07, "HSE06": 1024.06, "PBEsol": 1024.09}, "O 1s": {"r²SCAN": 533.28, "HSE06": 533.11, "PBEsol": 533.52}}, "standard_deviation_of_those_atoms'_levels_in_r²SCAN_eV": {"Zn": 0.13, "O": 0.07}, "electronic_permittivity_in_the_slab's_middle_in_r²SCAN": 4.6, "change_of_the_vacuum_level_from_the_clean_face's_in_r²SCAN_eV": 0.16}, "lines": [{"line": "O 1s", "atom": "O1", "which_is": "O in CH3O, bonded to C, and to 3 Zn of the surface", "atoms_like_it_with_itself": 1, "bond_lengths_ang": {"C": [1.4], "surface Zn": [2.09, 2.21, 2.22]}, "height_over_the_clean_face's_outermost_heavy_atom_ang": 0.0, "binding_energy_eV": {"r²SCAN": 534.33, "HSE06": 534.3, "PBEsol": 534.48}, "shifts": [{"from": "the substrate's own line", "eV": {"r²SCAN": 1.06, "HSE06": 1.19, "PBEsol": 0.95}, "initial-state_part_in_r²SCAN_eV": 0.3, "final-state_part_in_r²SCAN_eV": 0.76}, {"from": "free MeOH's O bonded to H and C", "eV": {"r²SCAN": -4.77, "HSE06": -4.8, "PBEsol": -4.7}, "initial-state_part_in_r²SCAN_eV": -1.68, "final-state_part_in_r²SCAN_eV": -3.09}], "in_r²SCAN": {"bader_charge_without_and_with_the_hole_e": [-1.21, -0.74], "species'_gain_of_bader_electrons_with_the_hole": 0.3, "correction_for_the_hole's_images_already_included_eV": 3.01}}, {"line": "C 1s", "atom": "C2", "which_is": "C in CH3O, bonded to 3 H and O", "atoms_like_it_with_itself": 1, "bond_lengths_ang": {"H": [1.1, 1.1, 1.1], "O": [1.4]}, "height_over_the_clean_face's_outermost_heavy_atom_ang": 1.4, "binding_energy_eV": {"r²SCAN": 289.82, "HSE06": 289.9, "PBEsol": 289.72}, "shifts": [{"from": "free MeOH's C bonded to 3 H and O", "eV": {"r²SCAN": -2.68, "HSE06": -2.62, "PBEsol": -2.76}, "initial-state_part_in_r²SCAN_eV": -0.89, "final-state_part_in_r²SCAN_eV": -1.79}], "in_r²SCAN": {"bader_charge_without_and_with_the_hole_e": [0.6, -0.54], "species'_gain_of_bader_electrons_with_the_hole": 0.19, "correction_for_the_hole's_images_already_included_eV": 3.21}}, {"line": "Zn 2p3/2", "atom": "Zn3", "which_is": "surface Zn bonded to 4 O, and to O of the species", "atoms_like_it_with_itself": 2, "bond_lengths_ang": {"O": [1.98, 2.05, 2.06, 2.19], "species O": [2.22]}, "height_over_the_clean_face's_outermost_heavy_atom_ang": -1.1, "binding_energy_eV": {"r²SCAN": 1024.49, "HSE06": 1024.57, "PBEsol": 1024.39}, "shifts": [{"from": "the substrate's own line", "eV": {"r²SCAN": 0.42, "HSE06": 0.51, "PBEsol": 0.31}, "initial-state_part_in_r²SCAN_eV": 0.1, "final-state_part_in_r²SCAN_eV": 0.32}], "in_r²SCAN": {"bader_charge_without_and_with_the_hole_e": [1.32, 1.89], "correction_for_the_hole's_images_already_included_eV": 2.8}}, {"line": "Zn 2p3/2", "atom": "Zn4", "which_is": "surface Zn bonded to 3 O, and to O of the species", "atoms_like_it_with_itself": 1, "bond_lengths_ang": {"O": [1.94, 1.94, 1.95], "species O": [2.09]}, "height_over_the_clean_face's_outermost_heavy_atom_ang": -1.4, "binding_energy_eV": {"r²SCAN": 1024.33, "HSE06": 1024.4, "PBEsol": 1024.29}, "shifts": [{"from": "the substrate's own line", "eV": {"r²SCAN": 0.26, "HSE06": 0.34, "PBEsol": 0.2}, "initial-state_part_in_r²SCAN_eV": 0.17, "final-state_part_in_r²SCAN_eV": 0.09}], "in_r²SCAN": {"bader_charge_without_and_with_the_hole_e": [1.27, 1.84], "correction_for_the_hole's_images_already_included_eV": 2.78}}], "agreement_of_the_functionals": {"shifts_whose_sign_they_agree_on": 5, "shifts_whose_sign_they_disagree_on": 0, "their_mean_span": "0.16 eV, or 9% of the shifts' mean size"}, "clean_face's_top_atoms'_binding_energies_in_r²SCAN_eV": ["O bonded to H and 3 Zn, 0.0 Å deep: 534.63", "Zn bonded to 5 O, 1.1 Å deep: 1024.53", "Zn bonded to 4 O, 1.4 Å deep: 1024.38", "O bonded to 4 Zn, 1.7 Å deep: 533.29", "O bonded to 4 Zn, 2.1 Å deep: 533.06"], "structure": {"about": "In Å, with z along the outward normal. The atoms with lines are numbered, and the rest of the species and the slab's nearest atoms follow.", "cell_ang": [[11.174, 0.0, 0.0], [-5.587, 9.677, 0.0], [0.0, 0.0, 23.0]], "atoms": ["O1 0.00 0.00 0.00", "C2 -0.19 0.00 1.39", "Zn3 1.00 -1.62 -1.15", "Zn4 -1.55 0.00 -1.41", "H -0.76 0.89 1.72", "H -0.74 -0.89 1.72", "H 0.77 0.02 1.93", "O -0.73 1.61 -2.11", "O -0.73 -1.62 -2.11", "O -3.46 -0.01 -1.74", "O 2.12 0.00 -1.74", "O 2.12 -3.23 -1.74", "O 0.01 -3.21 -0.01", "Zn 1.00 1.61 -1.15", "H -0.11 -3.21 0.94", "H -0.11 3.21 0.94", "O 0.01 3.21 -0.01", "Zn -1.55 -3.23 -1.40", "Zn -3.48 -0.01 -3.75", "O -1.68 0.00 -4.58", "Zn -0.70 1.61 -4.04", "Zn -0.70 -1.62 -4.04", "Zn 1.00 -4.84 -1.14", "Zn -1.55 3.22 -1.40", "Zn 2.11 -0.01 -3.75", "Zn 2.11 -3.23 -3.75", "O 1.21 -1.62 -4.48", "Zn -4.59 -1.62 -1.14", "Zn -4.59 1.61 -1.14", "Zn 4.04 0.00 -1.40", "Zn 4.04 -3.23 -1.40"]}, "run_times": ["the ground state of a slab in VASP, in PBEsol and then r²SCAN and then HSE06, with its answer to a field (117 atoms): 2,212 s on 16 vCPUs (AMD EPYC).", "a core hole of a slab in VASP, in PBEsol and then r²SCAN and then HSE06, 4 runs (117 atoms): 1,167 to 1,343 s each on 16 vCPUs (Intel Xeon)."]}